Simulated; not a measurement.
{"material": "amorphous Ge₂₉As₁₂Te₅₉", "family": "infrared chalcogenide glasses", "design": {"base": "Te", "second": "Ge", "second_percent": 29, "third": "As", "third_percent": 12, "fourth": null, "fourth_percent": 0}, "nominal_atomic_percent": {"As": 12.0, "Ge": 29.0, "Te": 59.0}, "method": "One cell of this glass, which learned potentials quenched from the melt and DFT then relaxed. One cell's values scatter about the glass's. The melts were cooled under a load, which was chosen to bring six trial glasses near their measured densities. So fast a quench leaves more disorder than a real glass has, and the composition may really crystallise or unmix. VASP then calculated the cells in r²SCAN+rVV10 at one k-point, without spin. A cell counts as relaxed if no force is over 0.15 eV/Å. A learned potential proposes how the ions follow a strain or a field, and directions in which it slides are pinned. That can leave one cell's modulus a fifth too high. The moduli are Voigt's averages, an upper bound. Neighbours are counted within 0.4 Å of the sum of their covalent radii but not across four-membered rings, and their means are over the atoms. The mean bond length averages each kind of bond's median. The formation energy is from the elements' crystals and molecules, whose runs had their own cutoff and k-meshes, with no correction. The electrons' responses are plain r²SCAN's. The spectrum is of independent electrons on a finer mesh, with the empty bands raised by HSE06's shift. Tauc's line is fitted where α is 100,000 to 400,000 per cm. The index is at 1550 nm, from that spectrum alone. The index leaves out the defects' absorption, below the Tauc gap or under 0.25 eV in r²SCAN. A nearly gapless cell's index can be a fifth from the others'.", "check_against_measurements": {"summary": "Against measurements on chalcogenide films and glasses, this method's mean error, and its root-mean-square error in a change, were: density 3% low and 4% (32 cases, and 1 with no value); Young's modulus 14% low and 20% (32 cases); index 7% high and 11% (18 cases); dielectric constant κ 4% high and 24% (8 cases, and 2 with no value); Tauc gap 22% low and 29% (27 cases). Over amorphous materials of all sorts, they were 1% high and 2% for 50 bond lengths, and 1% high and 13% for 53 coordination numbers. Between like materials the Tauc gap did no better than predicting no change. There were too few cases to judge dielectric constant κ. No formation energy or thermal conductivity was compared.", "properties": {"density": {"bar": "met", "least_change_taken_as_resolved": "10%"}, "Young's modulus": {"bar": "missed, with an error in a change of 20%, against a bar of 13% and 44% for predicting no change", "least_change_taken_as_resolved": "22%"}, "refractive index": {"bar": "missed, with an error in a change of 11%, against a bar of 3.5% and 22% for predicting no change", "least_change_taken_as_resolved": "13%"}, "mean bond length": {"bar": "missed, with an error in a change of 2.7% among films, against a bar of 2% and 22% for predicting no change", "least_change_taken_as_resolved": "4%"}, "mean coordination number": {"bar": "missed, with an error in a change of 13% (15% among films), against a bar of 10% and 69% for predicting no change", "least_change_taken_as_resolved": "17%"}}, "failed": {"Tauc gap, between like materials": "an error in a change of 29%, against a bar of 9% and 24% for predicting no change"}}, "atoms_in_the_cell": {"As": 12, "Ge": 29, "Te": 59}, "density_g_per_cm3": 5.313, "youngs_modulus_gpa": 22.029, "mean_coordination": 2.72, "mean_bond_length_angstrom": 2.629, "formation_energy_ev_per_atom": 0.055, "refractive_index": 4.256, "tauc_gap_ev": 0.651, "bulk_modulus_gpa": 16.971, "shear_modulus_gpa": 8.581, "hse06_gap_between_levels_at_gamma_ev": 0.591, "failures": ["It gave no response to a field. Its gap in r²SCAN is under 0.25 eV, which is too narrow for a finite field."], "structure_from_the_learned_potential": {"cubic_cell_side_angstrom": 14.828, "positions_angstrom": {"As": [[8.688, 3.964, 0.934], [7.152, 11.968, 7.303], [11.207, 4.546, 10.555], [10.424, 7.311, 2.307], [13.32, 5.388, 9.537], [11.9, 14.378, 13.204], [3.01, 5.336, 9.192], [7.892, 4.606, 8.671], [1.125, 0.209, 6.122], [0.959, 7.817, 6.84], [12.457, 4.006, 0.846], [10.529, 4.334, 14.182]], "Ge": [[13.545, 8.808, 7.361], [9.401, 1.847, 1.891], [7.91, 6.233, 11.767], [10.38, 6.728, 14.713], [8.497, 11.719, 2.839], [2.143, 13.574, 1.575], [1.84, 2.302, 3.405], [12.69, 5.412, 7.132], [8.531, 0.103, 5.195], [3.114, 3.93, 0.434], [7.518, 8.639, 5.259], [11.31, 13.623, 7.928], [3.773, 9.143, 7.204], [8.851, 14.625, 0.561], [1.4, 11.082, 4.197], [0.354, 12.093, 8.063], [2.106, 0.876, 10.104], [0.422, 10.648, 10.15], [1.156, 7.019, 9.598], [1.528, 3.942, 7.818], [6.059, 9.844, 10.924], [2.692, 12.435, 12.545], [4.655, 7.089, 3.854], [6.756, 11.373, 14.164], [8.972, 12.937, 10.983], [1.246, 3.291, 11.474], [5.947, 10.064, 8.338], [7.701, 0.738, 7.451], [10.075, 3.503, 8.598]], "Te": [[6.456, 13.909, 14.592], [7.317, 6.486, 3.855], [0.54, 0.845, 12.581], [8.289, 2.453, 4.142], [14.418, 14.578, 8.323], [11.554, 7.575, 6.304], [1.034, 2.466, 0.959], [6.842, 2.781, 14.332], [4.286, 6.31, 7.139], [3.679, 3.964, 12.655], [10.07, 6.931, 10.405], [2.056, 6.245, 0.986], [14.432, 13.583, 1.235], [7.544, 3.728, 11.182], [10.402, 12.656, 1.288], [5.142, 3.429, 1.983], [9.532, 10.318, 4.776], [2.645, 9.235, 10.007], [14.195, 2.956, 8.999], [4.357, 7.656, 1.227], [11.13, 3.56, 6.236], [9.687, 0.925, 9.167], [12.038, 9.361, 2.402], [13.169, 9.059, 9.932], [11.591, 12.479, 11.402], [3.185, 0.056, 3.585], [2.971, 1.808, 7.215], [6.866, 13.512, 3.777], [5.184, 9.714, 4.766], [5.643, 7.252, 11.005], [1.108, 8.511, 4.21], [1.228, 6.982, 12.27], [6.441, 3.013, 7.26], [14.361, 4.873, 12.768], [11.965, 8.198, 13.26], [7.878, 7.133, 14.172], [7.739, 8.234, 7.824], [3.406, 4.255, 4.203], [12.781, 1.554, 11.744], [3.154, 13.107, 10.095], [5.987, 13.978, 8.502], [0.259, 5.355, 5.839], [9.441, 11.624, 8.606], [4.423, 10.435, 13.13], [4.436, 1.525, 11.474], [0.227, 11.566, 12.61], [3.134, 14.491, 14.147], [2.961, 11.177, 2.096], [8.364, 10.47, 12.181], [14.477, 1.987, 4.825], [13.152, 11.262, 6.602], [13.805, 8.54, 0.471], [11.731, 5.209, 3.085], [9.604, 0.765, 13.099], [10.97, 14.134, 5.268], [14.011, 12.484, 3.797], [11.993, 1.602, 1.805], [2.508, 11.935, 6.517], [7.178, 9.933, 1.463]]}}, "structure_relaxed_by_dft": {"cubic_cell_side_angstrom": 14.877, "positions_angstrom": {"As": [[8.703, 3.913, 0.955], [7.168, 12.071, 7.373], [11.236, 4.516, 10.49], [10.911, 6.777, 2.439], [13.338, 5.398, 9.508], [11.881, 14.377, 13.241], [3.14, 5.402, 9.185], [7.932, 4.666, 8.682], [1.083, 0.194, 6.175], [0.996, 7.832, 6.803], [12.576, 3.491, 0.552], [10.536, 4.191, 14.21]], "Ge": [[13.615, 8.83, 7.396], [9.295, 1.78, 1.977], [8.042, 6.263, 11.879], [10.563, 6.574, 14.869], [8.459, 11.708, 2.834], [2.159, 13.595, 1.591], [1.899, 2.266, 3.475], [12.797, 5.409, 7.081], [8.432, 0.057, 5.258], [3.115, 4.065, 0.49], [7.475, 8.719, 5.285], [11.331, 13.644, 7.911], [3.636, 9.225, 7.113], [8.776, 14.623, 0.594], [1.274, 11.172, 4.231], [0.344, 12.135, 8.102], [2.17, 0.907, 10.244], [0.398, 10.688, 10.2], [1.194, 7.013, 9.581], [1.56, 3.951, 7.91], [6.093, 9.902, 10.909], [2.709, 12.445, 12.64], [4.669, 7.152, 3.798], [6.691, 11.359, 14.244], [8.997, 13.036, 10.943], [1.28, 3.391, 11.588], [5.84, 10.156, 8.306], [7.697, 0.734, 7.557], [10.112, 3.571, 8.457]], "Te": [[6.374, 13.915, 14.642], [7.376, 6.663, 3.752], [0.523, 0.871, 12.598], [8.132, 2.425, 4.212], [14.414, 14.61, 8.32], [11.645, 7.577, 6.306], [1.046, 2.562, 1.062], [6.885, 2.732, 14.36], [4.246, 6.468, 7.053], [3.742, 4.03, 12.754], [10.213, 6.942, 10.509], [2.005, 6.372, 0.982], [14.511, 13.804, 1.297], [7.617, 3.777, 11.191], [10.313, 12.58, 1.196], [5.16, 3.45, 1.994], [9.437, 10.43, 4.892], [2.623, 9.297, 10.038], [14.242, 2.976, 9.074], [4.372, 7.718, 1.158], [11.176, 3.649, 6.093], [9.81, 0.985, 9.097], [11.812, 9.268, 2.449], [13.17, 9.162, 9.965], [11.641, 12.597, 11.316], [3.187, 14.85, 3.649], [2.951, 1.813, 7.226], [6.841, 13.559, 3.685], [5.144, 9.818, 4.785], [5.772, 7.276, 11.064], [0.941, 8.597, 4.197], [1.248, 7.029, 12.254], [6.44, 3.036, 7.338], [14.418, 4.94, 12.886], [12.114, 8.095, 13.401], [8.019, 7.092, 14.315], [7.662, 8.296, 7.843], [3.493, 4.18, 4.241], [12.73, 1.628, 11.997], [3.183, 13.182, 10.216], [6.151, 13.984, 8.851], [0.335, 5.314, 5.836], [9.477, 11.608, 8.617], [4.45, 10.337, 13.134], [4.498, 1.549, 11.642], [0.202, 11.618, 12.656], [3.106, 14.547, 14.201], [2.79, 11.15, 2.094], [8.352, 10.591, 12.235], [14.558, 2.069, 4.883], [13.212, 11.28, 6.605], [13.768, 9.014, 0.557], [13.143, 5.414, 2.302], [9.56, 0.716, 13.17], [10.879, 14.14, 5.249], [13.971, 12.631, 3.795], [11.855, 1.493, 2.115], [2.477, 12.129, 6.516], [7.056, 9.929, 1.521]]}}, "run_times": ["melt and quench on a learned NEP in LAMMPS, and an anneal on PET-MAD-S 1.6, 6 runs (100 atoms): 785 to 824 s each on 4 vCPUs (AMD EPYC).", "r²SCAN+rVV10 relaxation in VASP, 6 runs (100 atoms): 827 to 2,370 s each on 16 vCPUs (AMD EPYC, Intel Xeon).", "r²SCAN response to a field in VASP, 3 runs (100 atoms): 1,444 to 4,197 s each on 16 vCPUs (Intel Xeon).", "r²SCAN+rVV10 force constants in VASP, 3 runs (100 atoms): 592 to 845 s each on 16 vCPUs (AMD EPYC, Intel Xeon).", "r²SCAN+rVV10 elastic constants in VASP, 6 runs (100 atoms): 971 to 2,530 s each on 16 vCPUs (AMD EPYC, Intel Xeon).", "HSE06 levels in VASP, 4 runs (100 atoms): 169 to 253 s each on 16 vCPUs (AMD EPYC, Intel Xeon).", "r²SCAN optical spectrum in VASP, 4 runs (100 atoms): 366 to 1,021 s each on 16 vCPUs (AMD EPYC, Intel Xeon).", "r²SCAN response to a field in VASP, with no result: 94 s on 16 vCPUs (AMD EPYC)."]}